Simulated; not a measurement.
{"formula": "YScSe3", "space_group": "C2", "property": "effective masses", "method": {"name": "r²SCAN+rVV10 without spin–orbit coupling or phonons, as the bare bands' conductivity masses, averaged over each edge's carriers at 300 K", "program": "The DFT code and BoltzTraP2 26.3.1", "known_error": "In our tests against HSE06 with spin–orbit coupling, r²SCAN's mean masses were 8% off for the electrons of 12 semiconductors and 13% off for the holes of nine, which were mostly too light."}, "notes": ["A carrier's mass is the harmonic mean over directions.", "The distance to the next band is the least at one k-point, among the states within 0.1 eV of the edge.", "Coordinates of k are in the reciprocal axes of the conventional cell."], "caution": "The crystal's structure or ground state is in some doubt; see the notes after the results.", "values": {"electron_mass_mₑ": 0.43, "electron_masses_by_direction_mₑ": {"at 2° from [101]": 0.28, "along b": 0.35, "along [10−1]": 1.7}, "electron_density_of_states_mass_mₑ": 0.58, "effective_density_of_conduction_states_at_300_K_per_cm3": 1.1e+19, "conduction_bottom_at": "zone-boundary point k = (0, 1, 0)", "distance_to_the_next_conduction_band_eV": 1.04, "hole_mass_mₑ": 0.46, "hole_masses_by_direction_mₑ": {"at 4° from the normal to the ab plane": 0.25, "along b": 0.78, "at 4° from a": 0.81}, "hole_density_of_states_mass_mₑ": 0.51, "effective_density_of_valence_states_at_300_K_per_cm3": 9e+18, "valence_top_at": "Γ", "distance_to_the_next_valence_band_eV": 0.1}, "structure": {"cell": {"a": 6.935, "b": 11.879, "c": 6.69, "beta": 110.1}, "sites": [["Y", "2a", 0, 0, 0], ["Y", "2a", 0, 0.3314, 0], ["Sc", "2a", 0, 0.6672, 0], ["Sc", "2b", 0, 0.4987, 0.5], ["Se", "4c", 0.2304, 0.6647, 0.7486], ["Se", "4c", 0.2378, 0.508, 0.2553], ["Se", "4c", 0.2476, 0.3338, 0.7423]], "relaxed_in": "r²SCAN+rVV10", "starting_structure": "a calculated one from the Alexandria database"}, "ground_state": {"method": "r²SCAN+rVV10", "program": "dft", "energy_above_hull_meV_per_atom": 25, "magnetic_order": "none"}, "notes_on_the_results": {"notes": ["The remaining notes are on the crystal's structure and ground state.", "At its size, the gap in r²SCAN+rVV10 is typically 20 to 40% too narrow, by our tests, and can be under half the real one."]}, "run_times": {"this_property": ["r²SCAN+rVV10 single point with band energies, 5 runs (10 atoms, 36 k-points): from 11 s (bands at 68 k-points) to 30 s (bands at 286 k-points) on 16 vCPUs (AMD EPYC), summing to 1.9 min.", "BoltzTraP2, band interpolation and Boltzmann transport (10 atoms, 5 bands, 576 irreducible k-points): 5 s on 4 vCPUs (Intel Xeon).", "Together these used 32 vCPU-minutes."]}}